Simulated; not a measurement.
{"formula": "Rb2CdP2Se6", "space_group": "P2_1/c", "property": "refractive index and optical absorption", "method": {"name": "r²SCAN+rVV10 by independent particles, moved to HSE06's gap, without excitons, local fields, phonons or spin–orbit coupling", "program": "dft", "known_error": "In our tests on 54 crystals with direct gaps over 1.2 eV, it missed the refractive index measured below the gap by 3% on average, while Abbe numbers were about a quarter too high, and absorption near the edge was often only half the measured."}, "notes": ["Local fields, which are strong in a molecule or a molecular ion, would lower the index most along its bonds, and can halve the birefringence.", "The onsets share the error of HSE06's gap. In our tests on 150 semiconductors to which it gave 1 to 4 eV, HSE06 missed the measured gap by 0.3 eV on average, and was up to about 1 eV too narrow in ionic ones.", "Coordinates of k are in the reciprocal axes of the conventional cell.", "The remaining notes are on the crystal's structure and ground state.", "The gap in r²SCAN+rVV10 is typically 20 to 30% too narrow, by our tests."], "values": {"refractive_index_at_long_wavelengths": 2.32, "electronic_permittivity": 5.37, "refractive_index_at_589_nm": 2.46, "refractive_index_at_589_nm_by_polarisation": {"nearly perpendicular to the ab plane": 2.36, "along b": 2.48, "at 3° from a": 2.55}, "birefringence_at_long_wavelengths": 0.179, "birefringence_at_589_nm": 0.192, "abbe_number": 11, "onset_of_direct_absorption_at_1_per_μm_eV": 3.11, "onset_above_band_gap_eV": 0.27, "onset_of_direct_absorption_at_10_per_μm_eV": 3.49, "direct_absorption_at_589_nm_per_μm": 0, "efficiency_of_an_ideal_solar_cell_0.5_μm_thick_by_direct_absorption_percent": 3.5}, "structure": {"cell": {"a": 6.638, "b": 12.644, "c": 9.325, "beta": 125.24}, "sites": [["Rb", "4e", 0.2758, 0.1816, 0.5171], ["Cd", "2a", 0, 0, 0], ["P", "4e", 0.351, 0.5409, 0.3732], ["Se", "4e", 0.0446, 0.0713, 0.7331], ["Se", "4e", 0.2423, 0.6801, 0.4522], ["Se", "4e", 0.4707, 0.0729, 0.2587]], "relaxed_in": "r²SCAN+rVV10", "starting_structure": "a calculated one from the Materials Project"}, "ground_state": {"method": "r²SCAN+rVV10", "program": "dft", "energy_above_hull_meV_per_atom": 0, "magnetic_order": "none"}, "notes_on_the_results": {"notes": ["Every transition is moved up by 0.62 eV, which makes the least direct gap 2.96 eV, as in HSE06. The band gap in HSE06 is 2.84 eV, and without phonons nothing is absorbed between the two.", "The transition across r²SCAN+rVV10's least direct gap, at a point near k = (0.29, 0, −0.57), is weak: its Kane energy 2|p|²/m is 0.05 eV, as a mean over polarisations. The first transition at that point whose mean Kane energy is 1 eV or more lies 0.96 eV higher.", "Some polarisation reaches 1 per μm at 3.03 eV, and at 3.26 eV all of them do, a spread of 0.24 eV. The first polarisation lies at 57° from c and the last at 22° from a, 90° apart.", "Up to 10 eV, the mean ε₂, smoothed by 0.1 eV, has peaks of 8.0 at 5.2 eV and 7.1 at 7.4 eV.", "Sunlight (AM1.5G) offers 2.8 mA/cm² above the band gap of 2.84 eV, of which a film 500 nm thick on a mirror, with no reflection at its front, absorbs 1.5 by direct transitions. With only the radiative loss of a perfect absorber with that gap, a film's efficiency would be 3.5%."]}, "run_times": {"this_property": ["HSE06 single point with band energies (22 atoms, 18 k-points, bands at 8 k-points): 40 s on 32 vCPUs (AMD EPYC).", "r²SCAN+rVV10 single point with independent-particle optics (22 atoms, 36 k-points, 18-point k-mesh for the optics, 257 bands, k·p interpolation between the k-points): 54 s on 16 vCPUs (AMD EPYC).", "r²SCAN+rVV10 single point with independent-particle optics (22 atoms, 36 k-points, 1 k-point for the optics, 41 empty bands): 28 s on 16 vCPUs (AMD EPYC).", "Together these used 43 vCPU-minutes."]}}